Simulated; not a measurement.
{"film": "amorphous In–Ga–Zn oxide (In:Ga:Zn = 1:1:2)", "defect": "one added H", "method": "Plane-wave PAW DFT in VASP 6.6.1, with the potentials In_d, Ga_d_GW, Zn, O and H, at 450 eV, in a periodic amorphous cell of about 72 metal atoms, made self-consistent at the one k-point (¼, ¼, ¼). Each run begins with a rough one in PBEsol, which in a charged cell gives a BRMIX warning, as it starts from neutral atoms. Every run is a single point at a structure that r²SCAN relaxed in our DFT code, in a cell that a learned potential had quenched. A defect's structure is a minimum from a search about one site. It needn't be the lowest there, nor its charge the stable one. The cell has one defect for about 100 O, and a uniform background cancels any charge. Its O are matched to the perfect film's by the least movement, which also names any vacant site, and a distance from the defect is from the nearest of that site and its H. r²SCAN and LAK are meta-GGAs, and HSE06 is a screened hybrid. A shift is a core electron's binding energy, as XPS sees it, less its element's mean in the perfect cell. An initial-state shift has no hole, and is that of the depth of r²SCAN's 1s level, for the metals too. A shift with the hole comes from the cost in total energy of taking an electron from one atom's O 1s, In 3d, Ga 2p or Zn 2p shell and out of the cell, while the valence electrons relax, without spin, and the atoms and the other core electrons are held. That cost less the 1s level's depth is set against its mean over eight O, or two atoms of that metal, drawn at random from the perfect cell, and the difference is added to the initial-state shift. A defect's cell is aligned with the perfect one on the levels of the half of the atoms that lie furthest from the defect. The atoms described are any hydroxyl's O, the nearest metal to any H on metal and, where electrons are trapped, the nearby metal or pair of metals whose spheres gain most s electrons in r²SCAN. Beside an H, those must also match the metals that hold the electrons in our DFT code. If that leaves no O or no metal, the most changed one is added, which is that within 4 Å whose 1s level the defect moves most, up or down. In, Ga and Zn count as bonded to O within 2.65, 2.35 and 2.5 Å, and to H within 2.45, 2.2 and 2.25, and H to O within 1.3.", "film's_making": "The film is modelled by 8 cubic, periodic and stoichiometric cells of 162 atoms, with no surface and no hydrogen of their own. A learned potential cooled each from a melt, at 30 K/ps from 1,900 to 700 K, at no pressure. Most compositions were cooled more slowly, but those like this one then tend to crystallise. r²SCAN relaxed the cells to zero pressure, though a cube keeps a shear stress of about 1 GPa, and aged them: it put a vacancy (neutral, and +2) or a proton at each O, or a hydride beside each metal atom, relaxed, undid that and relaxed again, and kept any form that was over 0.04 eV lower with no O–O or metal–metal bond. A wider search can still find lower ones. A sputtered or ALD film isn't made so, and its structure may differ.", "known_errors": "An initial-state shift can have the wrong sign beside a defect: in our first 450 or so defects, r²SCAN's hole added 0.4 to 1.0 eV at a hydroxyl, and took 0.3 to 1.0 eV from a metal with trapped electrons, 0.2 ± 0.1 from a hydride's metal and 0.1 ± 0.2 from an O beside a vacancy. Beside a charged defect that was alone, with no free carriers, the shifts would be roughly 0.2 eV higher for each positive charge and lower for each negative one, which can be 100% of them, and that isn't added. The few drawn atoms leave the zero of the shifts with a hole unsure by about 0.04 eV, or 8% of a shift of 0.5 eV. In five defects' cells, a cutoff of 600 eV or four k-points moved r²SCAN's shifts by at most 0.01 eV, or 2% of their mean size. Between gases, such shifts were within about 5% of those of PySCF with all electrons, though each metal had only two or three gases. No larger cell was tried, and no second code has repeated a film.", "lab_check": "Against hydroxyls' measured O 1s shifts in eight crystalline hydroxides and oxyhydroxides, r²SCAN's were 14% (0.16 eV) off on average, mostly too small, which passes our bar of 25%. LAK's and HSE06's were 12% off. In amorphous InGaZnO₄, ZnGa₂O₄ and ZnAl₂O₄, seven separations of O 1s from a metal's line, less the same in that metal's own oxide, were 92% (0.23 eV) off in r²SCAN, which misses that bar, though the sources themselves scatter by 0.1 to 0.3 eV. The shifts of metal–metal bonds in GaSe and InSe had the right sign and were 33% too small, but are too few for a test. No shift at a vacancy or a hydride was checked.", "series": "XPS shifts: added H atoms in amorphous In–Ga–Zn oxide (In:Ga:Zn = 1:1:2)", "cell": {"name": "cell 5, site 159", "atoms_with_no_defect": "In18 Ga18 Zn36 O90", "side_Å": 12.83, "film's_density_g/cm³": 5.67}, "charge": "−1", "hydrogen_is": "H on metal", "atoms_within_4_Å_of_the_defect_or_described_below,_by_their_numbers_in_this_cell,_xyz_in_Å": "H 162: 0.00 0.00 0.00; Ga 26: 1.11 -1.14 -0.47; In 3: -1.03 1.54 -0.22; O 110: 0.63 -1.86 1.28; O 89: 2.19 0.42 -0.97; O 134: -0.01 -1.62 -1.96; O 147: -2.51 0.24 -0.79; O 101: 0.66 2.52 0.67; Zn 45: -1.58 -0.45 -2.29; O 90: -0.66 1.43 -2.49; O 149: -1.46 1.64 1.96; Zn 61: 2.38 1.66 0.51; Zn 41: 1.22 1.50 -2.54; Ga 27: -0.88 -2.91 1.25; O 148: 1.34 0.50 3.23; O 112: 2.45 -2.51 -0.56; O 159: -2.36 -2.69 0.22; In 11: 0.29 2.27 2.79; In 14: 0.48 -1.36 3.34; O 140: -1.61 3.62 -0.25", "about_this_form": ["This form came from a search for H on metal, which usually isn't the lowest at this charge: in r²SCAN a hydroxyl beside a metal–metal bond is often lower."], "atoms": [{"line": "O 1s of atom 112", "is": "the most changed O within 4 Å", "neighbours_(and_how_many_O_each_metal_has)": "Ga at 1.82 Å (4 O), Ga at 1.91 Å (4 O), Zn at 1.99 Å (4 O)", "from_the_defect_Å": 3.55, "in_the_perfect_film": "Ga at 1.84 Å (4 O), Ga at 1.88 Å (4 O), Zn at 2.06 Å (4 O), Zn at 2.44 Å (4 O)", "moved_from_there_Å": 0.28, "initial-state_shift_in_r²SCAN_eV": 0.13, "of_which_the_change_from_the_perfect_film_eV": -0.57, "shift_with_the_hole_eV": {"r²SCAN": 0.27, "LAK": 0.26, "HSE06": 0.27}}, {"line": "Ga 2p of atom 26", "is": "the nearest metal to an H on metal", "neighbours": "O at 1.91, 1.92, 1.95 and 1.96 Å; H at 1.66 Å; nearest metal Ga at 3.17 Å", "from_the_defect_Å": 1.66, "in_the_perfect_film": "O at 1.83, 1.84, 1.86 and 1.88 Å; nearest metal Ga at 3.08 Å", "moved_from_there_Å": 0.27, "initial-state_shift_in_r²SCAN_eV": 0.19, "of_which_the_change_from_the_perfect_film_eV": -0.1, "shift_with_the_hole_eV": {"r²SCAN": -0.04, "LAK": -0.04, "HSE06": -0.05}}], "other_atoms_within_4_Å": {"columns": "the atom (and its neighbours), its distance from the defect in Å, its initial-state shift in r²SCAN, and the change in that from the perfect film, in eV", "rows": ["In 3 (5 O and 1 H, was 5 O) 1.87 -0.52 -0.44", "O 110 (InGa2) 2.34 -0.03 -0.49", "O 89 (InGaZn2) 2.43 0.20 -0.05", "O 134 (Ga2Zn) 2.54 0.07 -0.25", "O 147 (InZn2) 2.64 -1.17 -0.51", "O 101 (In3Zn) 2.69 -0.40 -0.20", "Zn 45 (4 O) 2.82 -0.15 -0.16", "O 90 (InZn3) 2.94 -0.14 -0.25", "O 149 (In2Zn2) 2.94 -0.45 -0.15", "Zn 61 (4 O, was 5 O) 2.95 0.12 0.24", "Zn 41 (4 O) 3.19 0.03 -0.20", "Ga 27 (4 O) 3.29 -0.03 -0.07", "O 148 (In3) 3.54 -0.15 -0.04", "O 159 (Ga2Zn) 3.58 0.17 0.02", "In 11 (5 O) 3.61 -0.05 -0.03", "In 14 (5 O) 3.64 0.14 -0.16", "O 140 (In3Zn) 3.97 -0.17 -0.22"]}, "initial-state_shifts_in_r²SCAN_of_the_cell's_90_O": {"mean_change_from_the_perfect_film_of_the_11_within_4_Å_eV": -0.25, "greatest_eV": {"here": 0.7, "at_the_same_sites_in_the_perfect_film": 0.72}, "number_over_+0.8_eV": {"here": 0, "at_the_same_sites_in_the_perfect_film": 0}}, "rough_addition_to_the_shifts_beside_the_defect_if_it_were_alone,_with_no_background_or_free_carriers,_as_a_point_charge_in_the_film's_calculated_static_permittivity_eV": -0.23, "mean_seconds_for_one_hole_on_16_vCPUs,_with_the_last_two_starting_from_r²SCAN's_orbitals": {"the start in PBEsol": 246, "r²SCAN": 435, "LAK": 439, "HSE06": 2468}, "run_times": ["r²SCAN ground state, with core levels and field gradients, in VASP, 2 runs (162 to 163 atoms): 403 to 559 s each on 16 vCPUs (AMD EPYC).", "single points with a core hole in r²SCAN, then LAK, then HSE06, in VASP, 2 runs (163 atoms): 2,527 to 4,653 s each on 16 vCPUs (Intel Xeon).", "LAK ground state, with core levels and field gradients, in VASP (163 atoms): 865 s on 16 vCPUs (AMD EPYC).", "HSE06 ground state, with core levels and field gradients, in VASP (163 atoms): 3,010 s on 16 vCPUs (Intel Xeon)."]}